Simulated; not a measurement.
{"material": "amorphous Lu₀.₆Ga₀.₄O₁.₅ on 4H-SiC", "family": "amorphous insulators on GaN and silicon carbide", "design": {"channel": "4H-SiC", "host": "Lu", "guest": "Ga", "share": 0.4, "nitrogen": 0}, "what": "one periodic stack of amorphous Lu₀.₆Ga₀.₄O₁.₅ and 4H-SiC(0001), with two interfaces", "formula": "Ga16Lu24C120H24O72Si120", "method": "Quenched from the melt with the learned potential PET-MAD, and partly relaxed in r²SCAN with the channel's inner planes held. The barriers use this stack's line-up, HSE06 edges for the channel, and dielectric-dependent PBE0 edges for the vibrating glass. The channel is two mirrored halves, whose backs are capped with hydrogen and face each other across a gap.", "check_against_measurements": {"summary": "Barriers for holes were compared with 18 photoemission values from three groups, mostly of simple oxides on GaN. A change of insulator within one group's values was 0.63 eV off, against 1.03 eV for predicting no change, but among the metal oxides alone it was hardly better than predicting no change. Barriers for electrons failed the same check (1.6 eV off, no better than no change), and oxynitrides, the interface's own dipole and the other properties are unchecked.", "properties": {"barrier for holes": {"bar": "missed, with an error in a change of 0.63 eV, where 0.5 was allowed and predicting no change gives 1.03", "least_change_taken_as_resolved": "0.65 eV"}}, "failed": {"barrier for electrons": "an error in a change of 1.63 eV, against a bar of 0.50 and 1.60 for predicting no change"}}, "known_limit": "Against 12 measured cases on GaN and SiC, ten of this method's conduction edges were within about 0.8 eV, as often high as low. MgO's was about 3 eV too low, and that of an oxide of Al and Ti 1.5 eV too high. So a change in the barrier for electrons between insulators was no better than predicting none.", "caveats": ["By our own rule, a cell is partly crystallised if its cations' strongest Bragg peak is over half a perfect crystal's. Glassy ones have 0.15 to 0.4 of it, and some lie between.", "The hybrid's gaps of these glasses can miss those of real films by about 2 eV either way. Silica's is 9.9 eV against a measured 8.9 (Afanas'ev and Stesmans, 2000), and MgO's barriers on GaN are 2.3 eV for holes and 0.1 for electrons, against a measured 1.2 and 2.8 (Supardan and colleagues, 2019)."], "quench_ps": 13.8, "partly_crystallised": false, "strongest_bragg_peak_of_the_cations": 0.324, "barriers_ev": {"electrons": 0.08, "holes": 2.13}, "r2scan_gap_at_one_k_point_ev": 2.786, "largest_force_left_ev_angstrom": 0.493, "structure_from_learned_potential": {"lattice_angstrom": [[9.228, 5.328, 0.0], [-9.228, 5.328, 0.0], [0.0, 0.0, 44.012]], "sites_fractional": [["Si", 0.0027, 0.5007, 0.6216], ["Si", 0.1692, 0.8349, 0.6222], ["Si", 0.0068, 0.004, 0.622], ["Si", 0.1726, 0.3388, 0.6226], ["Si", 0.3359, 0.6708, 0.6223], ["Si", 0.3365, 0.1732, 0.622], ["Si", 0.5057, 0.5086, 0.6236], ["Si", 0.672, 0.8374, 0.6218], ["Si", 0.5011, 0.0067, 0.6239], ["Si", 0.6683, 0.3329, 0.6237], ["Si", 0.8363, 0.666, 0.6219], ["Si", 0.8359, 0.1637, 0.6254], ["C", 0.1692, 0.6688, 0.6079], ["C", 0.3345, 0.0037, 0.6088], ["C", 0.17, 0.1708, 0.6078], ["C", 0.3381, 0.5055, 0.6084], ["C", 0.5036, 0.8384, 0.6094], ["C", 0.5046, 0.339, 0.6091], ["C", 0.672, 0.6709, 0.6081], ["C", 0.8386, 0.0025, 0.6086], ["C", 0.6712, 0.168, 0.6095], ["C", 0.8348, 0.4994, 0.6084], ["C", 0.0027, 0.8347, 0.6086], ["C", 0.0009, 0.3322, 0.6095], ["Si", 0.1671, 0.667, 0.5652], ["Si", 0.3336, 0.0007, 0.5656], ["Si", 0.1672, 0.1674, 0.5652], ["Si", 0.3342, 0.5009, 0.5655], ["Si", 0.5006, 0.8344, 0.5658], ["Si", 0.5009, 0.3346, 0.5658], ["Si", 0.6674, 0.6672, 0.5653], ["Si", 0.8342, 0.0008, 0.5655], ["Si", 0.6678, 0.1669, 0.5661], ["Si", 0.833, 0.4994, 0.5654], ["Si", 0.0003, 0.8336, 0.5653], ["Si", 0.9995, 0.3324, 0.5659], ["C", 0.1667, 0.5, 0.5513], ["C", 0.3333, 0.8333, 0.5513], ["C", 0.1667, 1.0, 0.5513], ["C", 0.3333, 0.3333, 0.5513], ["C", 0.5, 0.6667, 0.5513], ["C", 0.5, 0.1667, 0.5513], ["C", 0.6667, 0.5, 0.5513], ["C", 0.8333, 0.8333, 0.5513], ["C", 0.6667, 1.0, 0.5513], ["C", 0.8333, 0.3333, 0.5513], ["C", 0.0, 0.6667, 0.5513], ["C", 0.0, 0.1667, 0.5513], ["Si", 0.1667, 0.5, 0.5082], ["Si", 0.3333, 0.8333, 0.5082], ["Si", 0.1667, 1.0, 0.5082], ["Si", 0.3333, 0.3333, 0.5082], ["Si", 0.5, 0.6667, 0.5082], ["Si", 0.5, 0.1667, 0.5082], ["Si", 0.6667, 0.5, 0.5082], ["Si", 0.8333, 0.8333, 0.5082], ["Si", 0.6667, 1.0, 0.5082], ["Si", 0.8333, 0.3333, 0.5082], ["Si", 0.0, 0.6667, 0.5082], ["Si", 0.0, 0.1667, 0.5082], ["C", 0.1667, 0.6667, 0.4939], ["C", 0.3333, 0.0, 0.4939], ["C", 0.1667, 0.1667, 0.4939], ["C", 0.3333, 0.5, 0.4939], ["C", 0.5, 0.8333, 0.4939], ["C", 0.5, 0.3333, 0.4939], ["C", 0.6667, 0.6667, 0.4939], ["C", 0.8333, 0.0, 0.4939], ["C", 0.6667, 0.1667, 0.4939], ["C", 0.8333, 0.5, 0.4939], ["C", 0.0, 0.8333, 0.4939], ["C", 0.0, 0.3333, 0.4939], ["Si", 0.1667, 0.6667, 0.451], ["Si", 0.3333, 0.0, 0.451], ["Si", 0.1667, 0.1667, 0.451], ["Si", 0.3333, 0.5, 0.451], ["Si", 0.5, 0.8333, 0.451], ["Si", 0.5, 0.3333, 0.451], ["Si", 0.6667, 0.6667, 0.451], ["Si", 0.8333, 0.0, 0.451], ["Si", 0.6667, 0.1667, 0.451], ["Si", 0.8333, 0.5, 0.451], ["Si", 0.0, 0.8333, 0.451], ["Si", 0.0, 0.3333, 0.451], ["C", 1.0, 0.5, 0.4368], ["C", 0.1667, 0.8333, 0.4368], ["C", 0.0, 0.0, 0.4368], ["C", 0.1667, 0.3333, 0.4368], ["C", 0.3333, 0.6667, 0.4368], ["C", 0.3333, 0.1667, 0.4368], ["C", 0.5, 0.5, 0.4368], ["C", 0.6667, 0.8333, 0.4368], ["C", 0.5, 1.0, 0.4368], ["C", 0.6667, 0.3333, 0.4368], ["C", 0.8333, 0.6667, 0.4368], ["C", 0.8333, 0.1667, 0.4368], ["Si", 1.0, 0.5, 0.3938], ["Si", 0.1667, 0.8333, 0.3938], ["Si", 0.0, 0.0, 0.3938], ["Si", 0.1667, 0.3333, 0.3938], ["Si", 0.3333, 0.6667, 0.3938], ["Si", 0.3333, 0.1667, 0.3938], ["Si", 0.5, 0.5, 0.3938], ["Si", 0.6667, 0.8333, 0.3938], ["Si", 0.5, 1.0, 0.3938], ["Si", 0.6667, 0.3333, 0.3938], ["Si", 0.8333, 0.6667, 0.3938], ["Si", 0.8333, 0.1667, 0.3938], ["C", 0.1667, 0.6667, 0.3795], ["C", 0.3333, 0.0, 0.3795], ["C", 0.1667, 0.1667, 0.3795], ["C", 0.3333, 0.5, 0.3795], ["C", 0.5, 0.8333, 0.3795], ["C", 0.5, 0.3333, 0.3795], ["C", 0.6667, 0.6667, 0.3795], ["C", 0.8333, 0.0, 0.3795], ["C", 0.6667, 0.1667, 0.3795], ["C", 0.8333, 0.5, 0.3795], ["C", 0.0, 0.8333, 0.3795], ["C", 0.0, 0.3333, 0.3795], ["H", 0.1667, 0.6667, 0.3552], ["H", 0.3333, 0.0, 0.3552], ["H", 0.1667, 0.1667, 0.3552], ["H", 0.3333, 0.5, 0.3552], ["H", 0.5, 0.8333, 0.3552], ["H", 0.5, 0.3333, 0.3552], ["H", 0.6667, 0.6667, 0.3552], ["H", 0.8333, 0.0, 0.3552], ["H", 0.6667, 0.1667, 0.3552], ["H", 0.8333, 0.5, 0.3552], ["H", 0.0, 0.8333, 0.3552], ["H", 0.0, 0.3333, 0.3552], ["Si", 0.9983, 0.5033, 0.9992], ["Si", 0.1675, 0.8338, 0.9996], ["Si", 0.9988, 0.0, 1.0], ["Si", 0.1691, 0.3393, 0.9999], ["Si", 0.3342, 0.6716, 0.9995], ["Si", 0.3364, 0.1698, 0.9991], ["Si", 0.498, 0.5, 0.9976], ["Si", 0.6622, 0.838, 0.0013], ["Si", 0.5005, 0.0057, 0.0003], ["Si", 0.6698, 0.3393, 0.0006], ["Si", 0.8343, 0.6693, 0.0018], ["Si", 0.8392, 0.1682, 0.9978], ["C", 0.1659, 0.6669, 0.0139], ["C", 0.3328, 0.0029, 0.0142], ["C", 0.1673, 0.1694, 0.0129], ["C", 0.3351, 0.504, 0.0135], ["C", 0.4971, 0.8372, 0.015], ["C", 0.5006, 0.3361, 0.0138], ["C", 0.6642, 0.6682, 0.0133], ["C", 0.8339, 0.0016, 0.0143], ["C", 0.6718, 0.1709, 0.0131], ["C", 0.835, 0.5034, 0.015], ["C", 0.0014, 0.8361, 0.0144], ["C", 0.0013, 0.3371, 0.0133], ["Si", 0.1665, 0.6665, 0.057], ["Si", 0.3332, 0.0006, 0.0571], ["Si", 0.1668, 0.1671, 0.0568], ["Si", 0.3338, 0.5007, 0.0568], ["Si", 0.499, 0.8339, 0.0575], ["Si", 0.4998, 0.3338, 0.0569], ["Si", 0.6656, 0.6664, 0.0569], ["Si", 0.8336, 0.0005, 0.0572], ["Si", 0.668, 0.1673, 0.0567], ["Si", 0.8339, 0.5004, 0.0576], ["Si", 0.0005, 0.8341, 0.0573], ["Si", 0.0001, 0.334, 0.0567], ["C", 0.1667, 0.5, 0.0714], ["C", 0.3333, 0.8333, 0.0714], ["C", 0.1667, 1.0, 0.0714], ["C", 0.3333, 0.3333, 0.0714], ["C", 0.5, 0.6667, 0.0714], ["C", 0.5, 0.1667, 0.0714], ["C", 0.6667, 0.5, 0.0714], ["C", 0.8333, 0.8333, 0.0714], ["C", 0.6667, 1.0, 0.0714], ["C", 0.8333, 0.3333, 0.0714], ["C", 0.0, 0.6667, 0.0714], ["C", 0.0, 0.1667, 0.0714], ["Si", 0.1667, 0.5, 0.1144], ["Si", 0.3333, 0.8333, 0.1144], ["Si", 0.1667, 1.0, 0.1144], ["Si", 0.3333, 0.3333, 0.1144], ["Si", 0.5, 0.6667, 0.1144], ["Si", 0.5, 0.1667, 0.1144], ["Si", 0.6667, 0.5, 0.1144], ["Si", 0.8333, 0.8333, 0.1144], ["Si", 0.6667, 1.0, 0.1144], ["Si", 0.8333, 0.3333, 0.1144], ["Si", 0.0, 0.6667, 0.1144], ["Si", 0.0, 0.1667, 0.1144], ["C", 0.1667, 0.6667, 0.1287], ["C", 0.3333, 0.0, 0.1287], ["C", 0.1667, 0.1667, 0.1287], ["C", 0.3333, 0.5, 0.1287], ["C", 0.5, 0.8333, 0.1287], ["C", 0.5, 0.3333, 0.1287], ["C", 0.6667, 0.6667, 0.1287], ["C", 0.8333, 0.0, 0.1287], ["C", 0.6667, 0.1667, 0.1287], ["C", 0.8333, 0.5, 0.1287], ["C", 0.0, 0.8333, 0.1287], ["C", 0.0, 0.3333, 0.1287], ["Si", 0.1667, 0.6667, 0.1716], ["Si", 0.3333, 0.0, 0.1716], ["Si", 0.1667, 0.1667, 0.1716], ["Si", 0.3333, 0.5, 0.1716], ["Si", 0.5, 0.8333, 0.1716], ["Si", 0.5, 0.3333, 0.1716], ["Si", 0.6667, 0.6667, 0.1716], ["Si", 0.8333, 0.0, 0.1716], ["Si", 0.6667, 0.1667, 0.1716], ["Si", 0.8333, 0.5, 0.1716], ["Si", 0.0, 0.8333, 0.1716], ["Si", 0.0, 0.3333, 0.1716], ["C", 1.0, 0.5, 0.1858], ["C", 0.1667, 0.8333, 0.1858], ["C", 0.0, 0.0, 0.1858], ["C", 0.1667, 0.3333, 0.1858], ["C", 0.3333, 0.6667, 0.1858], ["C", 0.3333, 0.1667, 0.1858], ["C", 0.5, 0.5, 0.1858], ["C", 0.6667, 0.8333, 0.1858], ["C", 0.5, 1.0, 0.1858], ["C", 0.6667, 0.3333, 0.1858], ["C", 0.8333, 0.6667, 0.1858], ["C", 0.8333, 0.1667, 0.1858], ["Si", 1.0, 0.5, 0.2288], ["Si", 0.1667, 0.8333, 0.2288], ["Si", 0.0, 0.0, 0.2288], ["Si", 0.1667, 0.3333, 0.2288], ["Si", 0.3333, 0.6667, 0.2288], ["Si", 0.3333, 0.1667, 0.2288], ["Si", 0.5, 0.5, 0.2288], ["Si", 0.6667, 0.8333, 0.2288], ["Si", 0.5, 1.0, 0.2288], ["Si", 0.6667, 0.3333, 0.2288], ["Si", 0.8333, 0.6667, 0.2288], ["Si", 0.8333, 0.1667, 0.2288], ["C", 0.1667, 0.6667, 0.2432], ["C", 0.3333, 0.0, 0.2432], ["C", 0.1667, 0.1667, 0.2432], ["C", 0.3333, 0.5, 0.2432], ["C", 0.5, 0.8333, 0.2432], ["C", 0.5, 0.3333, 0.2432], ["C", 0.6667, 0.6667, 0.2432], ["C", 0.8333, 0.0, 0.2432], ["C", 0.6667, 0.1667, 0.2432], ["C", 0.8333, 0.5, 0.2432], ["C", 0.0, 0.8333, 0.2432], ["C", 0.0, 0.3333, 0.2432], ["H", 0.1667, 0.6667, 0.2675], ["H", 0.3333, 0.0, 0.2675], ["H", 0.1667, 0.1667, 0.2675], ["H", 0.3333, 0.5, 0.2675], ["H", 0.5, 0.8333, 0.2675], ["H", 0.5, 0.3333, 0.2675], ["H", 0.6667, 0.6667, 0.2675], ["H", 0.8333, 0.0, 0.2675], ["H", 0.6667, 0.1667, 0.2675], ["H", 0.8333, 0.5, 0.2675], ["H", 0.0, 0.8333, 0.2675], ["H", 0.0, 0.3333, 0.2675], ["Lu", 0.8856, 0.8034, 0.8725], ["Lu", 0.455, 0.662, 0.8686], ["O", 0.6668, 0.3268, 0.661], ["O", 0.8982, 0.8631, 0.7065], ["Lu", 0.5496, 0.185, 0.9294], ["O", 0.5218, 0.54, 0.6602], ["O", 0.5025, 0.7327, 0.819], ["O", 0.648, 0.4124, 0.7172], ["Lu", 0.7645, 0.7884, 0.9355], ["Lu", 0.4888, 0.2134, 0.6973], ["Lu", 0.6844, 0.2144, 0.83], ["O", 0.0466, 0.5819, 0.8991], ["Lu", 0.179, 0.3595, 0.7442], ["Ga", 0.1613, 0.6502, 0.6817], ["Ga", 0.1592, 0.3384, 0.8761], ["O", 0.9953, 0.9963, 0.9617], ["O", 0.4977, 0.0208, 0.6607], ["O", 0.3136, 0.4678, 0.903], ["Lu", 0.836, 0.4651, 0.6932], ["O", 0.2468, 0.8628, 0.7621], ["O", 0.1794, 0.5351, 0.7133], ["O", 0.6476, 0.8449, 0.9645], ["O", 0.9376, 0.8419, 0.8251], ["O", 0.6379, 0.0659, 0.9075], ["Ga", 0.709, 0.6993, 0.6802], ["O", 0.6798, 0.357, 0.9634], ["O", 0.1813, 0.1824, 0.9166], ["O", 0.3584, 0.0304, 0.9053], ["O", 0.7995, 0.6333, 0.9073], ["O", 0.5004, 0.015, 0.9635], ["O", 0.3307, 0.7383, 0.896], ["O", 0.8941, 0.9595, 0.9034], ["Lu", 0.0148, 0.4806, 0.8193], ["O", 0.9624, 0.6215, 0.7897], ["O", 0.2412, 0.0628, 0.8194], ["O", 0.7518, 0.3699, 0.9079], ["O", 0.8303, 0.1375, 0.663], ["O", 0.4879, 0.4917, 0.9602], ["O", 0.9885, 0.5066, 0.961], ["Ga", 0.9021, 0.4204, 0.8821], ["O", 0.7471, 0.707, 0.7671], ["Lu", 0.3929, 0.5827, 0.6987], ["Ga", 0.8487, 0.8902, 0.7498], ["Ga", 0.644, 0.9122, 0.8065], ["O", 0.6105, 0.6821, 0.7139], ["O", 0.1569, 0.7092, 0.8381], ["O", 0.8985, 0.2914, 0.8543], ["Lu", 0.8116, 0.0891, 0.8841], ["O", 0.1624, 0.8212, 0.6598], ["O", 0.3863, 0.543, 0.7529], ["Lu", 0.174, 0.9804, 0.9324], ["Lu", 0.497, 0.8621, 0.9305], ["O", 0.8227, 0.0001, 0.7841], ["O", 0.8204, 0.3019, 0.7943], ["Ga", 0.3536, 0.3488, 0.9333], ["O", 0.8126, 0.4724, 0.8464], ["O", 0.0339, 0.6873, 0.7076], ["O", 0.4252, 0.8034, 0.7192], ["Ga", 0.1812, 0.7531, 0.8787], ["Lu", 0.5669, 0.5113, 0.7466], ["Ga", 0.4381, 0.9267, 0.75], ["Lu", 0.0433, 0.0841, 0.8099], ["O", 0.5263, 0.4513, 0.7962], ["O", 0.3384, 0.186, 0.6593], ["O", 0.4624, 0.3161, 0.9032], ["O", 0.1419, 0.4912, 0.7808], ["O", 0.5653, 0.0043, 0.7828], ["O", 0.8347, 0.6583, 0.66], ["Lu", 0.175, 0.5329, 0.9309], ["O", 0.6967, 0.0215, 0.8417], ["O", 0.0095, 0.297, 0.9063], ["O", 0.1655, 0.8299, 0.963], ["O", 0.5677, 0.0952, 0.7245], ["O", 0.0236, 0.0108, 0.6598], ["O", 0.7833, 0.0116, 0.7237], ["Lu", 0.5981, 0.9513, 0.6923], ["O", 0.006, 0.5067, 0.6588], ["O", 0.3287, 0.6772, 0.66], ["O", 0.2308, 0.4808, 0.8452], ["Ga", 0.227, 0.0298, 0.7498], ["O", 0.1877, 0.3477, 0.6592], ["Lu", 0.0637, 0.5907, 0.7491], ["O", 0.112, 0.1701, 0.8558], ["Ga", 0.9133, 0.052, 0.6901], ["O", 0.8361, 0.6668, 0.9644], ["O", 0.3434, 0.1741, 0.9613], ["O", 0.8626, 0.166, 0.961], ["Ga", 0.0212, 0.1748, 0.9397], ["O", 0.0476, 0.9659, 0.7669], ["Ga", 0.0673, 0.8705, 0.6909], ["Lu", 0.1253, 0.8357, 0.8059], ["O", 0.3573, 0.3601, 0.7121], ["O", 0.6625, 0.6381, 0.8527], ["Ga", 0.8298, 0.5158, 0.9405], ["O", 0.2323, 0.0309, 0.7082], ["O", 0.2199, 0.2789, 0.789], ["O", 0.6045, 0.7725, 0.9034], ["O", 0.1721, 0.3455, 0.9615], ["Ga", 0.3901, 0.2462, 0.801], ["Lu", 0.3505, 0.5228, 0.8007], ["Lu", 0.6412, 0.4573, 0.8765], ["O", 0.3349, 0.6777, 0.9621], ["Ga", 0.2217, 0.2292, 0.6844], ["O", 0.0715, 0.1816, 0.7119], ["Lu", 0.2968, 0.1299, 0.8702], ["Lu", 0.7636, 0.6205, 0.8092], ["O", 0.4994, 0.2516, 0.8405], ["Lu", 0.7642, 0.1759, 0.7538], ["O", 0.1097, 0.8801, 0.8837], ["O", 0.8984, 0.3808, 0.7312], ["O", 0.6802, 0.8405, 0.6598], ["O", 0.4007, 0.1813, 0.7622]]}, "structure_after_r2scan": {"lattice_angstrom": [[9.228, 5.328, 0.0], [-9.228, 5.328, 0.0], [0.0, 0.0, 44.012]], "sites_fractional": [["Si", 0.9985, 0.4952, 0.6216], ["Si", 0.1652, 0.8281, 0.6225], ["Si", 0.0004, 0.9979, 0.6221], ["Si", 0.1694, 0.3292, 0.6232], ["Si", 0.3337, 0.6658, 0.6232], ["Si", 0.3313, 0.1619, 0.6217], ["Si", 0.5031, 0.501, 0.6227], ["Si", 0.6681, 0.834, 0.6225], ["Si", 0.4997, 0.9993, 0.625], ["Si", 0.6666, 0.3291, 0.6239], ["Si", 0.8337, 0.6648, 0.6221], ["Si", 0.8341, 0.1628, 0.6247], ["C", 0.1671, 0.6634, 0.6084], ["C", 0.3329, 0.9956, 0.6088], ["C", 0.1659, 0.1634, 0.6078], ["C", 0.3343, 0.4994, 0.6091], ["C", 0.5001, 0.8326, 0.6096], ["C", 0.5004, 0.3315, 0.6092], ["C", 0.6686, 0.6673, 0.6082], ["C", 0.8342, 0.9986, 0.6086], ["C", 0.6676, 0.1638, 0.6096], ["C", 0.832, 0.4972, 0.6087], ["C", 0.0007, 0.8315, 0.6085], ["C", 0.0008, 0.3292, 0.6093], ["Si", 0.1671, 0.6662, 0.5654], ["Si", 0.3334, 0.9989, 0.5657], ["Si", 0.1662, 0.1661, 0.5653], ["Si", 0.3333, 0.5, 0.5658], ["Si", 0.4999, 0.8334, 0.566], ["Si", 0.5003, 0.333, 0.5659], ["Si", 0.6671, 0.6669, 0.5654], ["Si", 0.8334, 0.0, 0.5656], ["Si", 0.6668, 0.1659, 0.5663], ["Si", 0.8325, 0.4991, 0.5656], ["Si", 0.0002, 0.8332, 0.5654], ["Si", 0.9999, 0.332, 0.5659], ["C", 0.1667, 0.5, 0.5513], ["C", 0.3333, 0.8333, 0.5513], ["C", 0.1667, 1.0, 0.5513], ["C", 0.3333, 0.3333, 0.5513], ["C", 0.5, 0.6667, 0.5513], ["C", 0.5, 0.1667, 0.5513], ["C", 0.6667, 0.5, 0.5513], ["C", 0.8333, 0.8333, 0.5513], ["C", 0.6667, 1.0, 0.5513], ["C", 0.8333, 0.3333, 0.5513], ["C", 0.0, 0.6667, 0.5513], ["C", 0.0, 0.1667, 0.5513], ["Si", 0.1667, 0.5, 0.5082], ["Si", 0.3333, 0.8333, 0.5082], ["Si", 0.1667, 1.0, 0.5082], ["Si", 0.3333, 0.3333, 0.5082], ["Si", 0.5, 0.6667, 0.5082], ["Si", 0.5, 0.1667, 0.5082], ["Si", 0.6667, 0.5, 0.5082], ["Si", 0.8333, 0.8333, 0.5082], ["Si", 0.6667, 1.0, 0.5082], ["Si", 0.8333, 0.3333, 0.5082], ["Si", 0.0, 0.6667, 0.5082], ["Si", 0.0, 0.1667, 0.5082], ["C", 0.1667, 0.6667, 0.4939], ["C", 0.3333, 0.0, 0.4939], ["C", 0.1667, 0.1667, 0.4939], ["C", 0.3333, 0.5, 0.4939], ["C", 0.5, 0.8333, 0.4939], ["C", 0.5, 0.3333, 0.4939], ["C", 0.6667, 0.6667, 0.4939], ["C", 0.8333, 0.0, 0.4939], ["C", 0.6667, 0.1667, 0.4939], ["C", 0.8333, 0.5, 0.4939], ["C", 0.0, 0.8333, 0.4939], ["C", 0.0, 0.3333, 0.4939], ["Si", 0.1667, 0.6667, 0.451], ["Si", 0.3333, 0.0, 0.451], ["Si", 0.1667, 0.1667, 0.451], ["Si", 0.3333, 0.5, 0.451], ["Si", 0.5, 0.8333, 0.451], ["Si", 0.5, 0.3333, 0.451], ["Si", 0.6667, 0.6667, 0.451], ["Si", 0.8333, 0.0, 0.451], ["Si", 0.6667, 0.1667, 0.451], ["Si", 0.8333, 0.5, 0.451], ["Si", 0.0, 0.8333, 0.451], ["Si", 0.0, 0.3333, 0.451], ["C", 1.0, 0.5, 0.4368], ["C", 0.1667, 0.8333, 0.4368], ["C", 0.0, 0.0, 0.4368], ["C", 0.1667, 0.3333, 0.4368], ["C", 0.3333, 0.6667, 0.4368], ["C", 0.3333, 0.1667, 0.4368], ["C", 0.5, 0.5, 0.4368], ["C", 0.6667, 0.8333, 0.4368], ["C", 0.5, 1.0, 0.4368], ["C", 0.6667, 0.3333, 0.4368], ["C", 0.8333, 0.6667, 0.4368], ["C", 0.8333, 0.1667, 0.4368], ["Si", 1.0, 0.5, 0.3938], ["Si", 0.1667, 0.8333, 0.3938], ["Si", 0.0, 0.0, 0.3938], ["Si", 0.1667, 0.3333, 0.3938], ["Si", 0.3333, 0.6667, 0.3938], ["Si", 0.3333, 0.1667, 0.3938], ["Si", 0.5, 0.5, 0.3938], ["Si", 0.6667, 0.8333, 0.3938], ["Si", 0.5, 1.0, 0.3938], ["Si", 0.6667, 0.3333, 0.3938], ["Si", 0.8333, 0.6667, 0.3938], ["Si", 0.8333, 0.1667, 0.3938], ["C", 0.1667, 0.6667, 0.3795], ["C", 0.3333, 0.0, 0.3795], ["C", 0.1667, 0.1667, 0.3795], ["C", 0.3333, 0.5, 0.3795], ["C", 0.5, 0.8333, 0.3795], ["C", 0.5, 0.3333, 0.3795], ["C", 0.6667, 0.6667, 0.3795], ["C", 0.8333, 0.0, 0.3795], ["C", 0.6667, 0.1667, 0.3795], ["C", 0.8333, 0.5, 0.3795], ["C", 0.0, 0.8333, 0.3795], ["C", 0.0, 0.3333, 0.3795], ["H", 0.1667, 0.6667, 0.3552], ["H", 0.3333, 0.0, 0.3552], ["H", 0.1667, 0.1667, 0.3552], ["H", 0.3333, 0.5, 0.3552], ["H", 0.5, 0.8333, 0.3552], ["H", 0.5, 0.3333, 0.3552], ["H", 0.6667, 0.6667, 0.3552], ["H", 0.8333, 0.0, 0.3552], ["H", 0.6667, 0.1667, 0.3552], ["H", 0.8333, 0.5, 0.3552], ["H", 0.0, 0.8333, 0.3552], ["H", 0.0, 0.3333, 0.3552], ["Si", 0.9969, 0.5001, 0.9994], ["Si", 0.1658, 0.8333, 0.999], ["Si", 0.9998, 0.0005, 0.0006], ["Si", 0.1671, 0.3352, 0.0004], ["Si", 0.3333, 0.6699, 0.9994], ["Si", 0.3341, 0.1687, 0.9989], ["Si", 0.4989, 0.4992, 0.9978], ["Si", 0.6631, 0.837, 0.9997], ["Si", 0.499, 0.0017, 0.0002], ["Si", 0.6663, 0.3351, 0.0009], ["Si", 0.8348, 0.6672, 0.0008], ["Si", 0.8352, 0.1665, 0.999], ["C", 0.1651, 0.6661, 0.0135], ["C", 0.3321, 0.0016, 0.0137], ["C", 0.1673, 0.1686, 0.0139], ["C", 0.3343, 0.502, 0.013], ["C", 0.4977, 0.8347, 0.0145], ["C", 0.4991, 0.3348, 0.0139], ["C", 0.6653, 0.6676, 0.0127], ["C", 0.8326, 0.9999, 0.0142], ["C", 0.6683, 0.1681, 0.0136], ["C", 0.8333, 0.5006, 0.0148], ["C", 0.0002, 0.8345, 0.0142], ["C", 0.0004, 0.3352, 0.0137], ["Si", 0.1663, 0.6664, 0.0567], ["Si", 0.3329, 0.0003, 0.0567], ["Si", 0.167, 0.167, 0.057], ["Si", 0.3337, 0.5003, 0.0567], ["Si", 0.4993, 0.8334, 0.0571], ["Si", 0.4995, 0.3336, 0.0569], ["Si", 0.666, 0.6665, 0.0565], ["Si", 0.8329, 0.9997, 0.057], ["Si", 0.6672, 0.1667, 0.0568], ["Si", 0.8336, 0.5, 0.0574], ["Si", 0.0001, 0.8336, 0.0571], ["Si", 0.0, 0.3338, 0.0569], ["C", 0.1667, 0.5, 0.0714], ["C", 0.3333, 0.8333, 0.0714], ["C", 0.1667, 1.0, 0.0714], ["C", 0.3333, 0.3333, 0.0714], ["C", 0.5, 0.6667, 0.0714], ["C", 0.5, 0.1667, 0.0714], ["C", 0.6667, 0.5, 0.0714], ["C", 0.8333, 0.8333, 0.0714], ["C", 0.6667, 1.0, 0.0714], ["C", 0.8333, 0.3333, 0.0714], ["C", 0.0, 0.6667, 0.0714], ["C", 0.0, 0.1667, 0.0714], ["Si", 0.1667, 0.5, 0.1144], ["Si", 0.3333, 0.8333, 0.1144], ["Si", 0.1667, 1.0, 0.1144], ["Si", 0.3333, 0.3333, 0.1144], ["Si", 0.5, 0.6667, 0.1144], ["Si", 0.5, 0.1667, 0.1144], ["Si", 0.6667, 0.5, 0.1144], ["Si", 0.8333, 0.8333, 0.1144], ["Si", 0.6667, 1.0, 0.1144], ["Si", 0.8333, 0.3333, 0.1144], ["Si", 0.0, 0.6667, 0.1144], ["Si", 0.0, 0.1667, 0.1144], ["C", 0.1667, 0.6667, 0.1287], ["C", 0.3333, 0.0, 0.1287], ["C", 0.1667, 0.1667, 0.1287], ["C", 0.3333, 0.5, 0.1287], ["C", 0.5, 0.8333, 0.1287], ["C", 0.5, 0.3333, 0.1287], ["C", 0.6667, 0.6667, 0.1287], ["C", 0.8333, 0.0, 0.1287], ["C", 0.6667, 0.1667, 0.1287], ["C", 0.8333, 0.5, 0.1287], ["C", 0.0, 0.8333, 0.1287], ["C", 0.0, 0.3333, 0.1287], ["Si", 0.1667, 0.6667, 0.1716], ["Si", 0.3333, 0.0, 0.1716], ["Si", 0.1667, 0.1667, 0.1716], ["Si", 0.3333, 0.5, 0.1716], ["Si", 0.5, 0.8333, 0.1716], ["Si", 0.5, 0.3333, 0.1716], ["Si", 0.6667, 0.6667, 0.1716], ["Si", 0.8333, 0.0, 0.1716], ["Si", 0.6667, 0.1667, 0.1716], ["Si", 0.8333, 0.5, 0.1716], ["Si", 0.0, 0.8333, 0.1716], ["Si", 0.0, 0.3333, 0.1716], ["C", 1.0, 0.5, 0.1858], ["C", 0.1667, 0.8333, 0.1858], ["C", 0.0, 0.0, 0.1858], ["C", 0.1667, 0.3333, 0.1858], ["C", 0.3333, 0.6667, 0.1858], ["C", 0.3333, 0.1667, 0.1858], ["C", 0.5, 0.5, 0.1858], ["C", 0.6667, 0.8333, 0.1858], ["C", 0.5, 1.0, 0.1858], ["C", 0.6667, 0.3333, 0.1858], ["C", 0.8333, 0.6667, 0.1858], ["C", 0.8333, 0.1667, 0.1858], ["Si", 1.0, 0.5, 0.2288], ["Si", 0.1667, 0.8333, 0.2288], ["Si", 0.0, 0.0, 0.2288], ["Si", 0.1667, 0.3333, 0.2288], ["Si", 0.3333, 0.6667, 0.2288], ["Si", 0.3333, 0.1667, 0.2288], ["Si", 0.5, 0.5, 0.2288], ["Si", 0.6667, 0.8333, 0.2288], ["Si", 0.5, 1.0, 0.2288], ["Si", 0.6667, 0.3333, 0.2288], ["Si", 0.8333, 0.6667, 0.2288], ["Si", 0.8333, 0.1667, 0.2288], ["C", 0.1667, 0.6667, 0.2432], ["C", 0.3333, 0.0, 0.2432], ["C", 0.1667, 0.1667, 0.2432], ["C", 0.3333, 0.5, 0.2432], ["C", 0.5, 0.8333, 0.2432], ["C", 0.5, 0.3333, 0.2432], ["C", 0.6667, 0.6667, 0.2432], ["C", 0.8333, 0.0, 0.2432], ["C", 0.6667, 0.1667, 0.2432], ["C", 0.8333, 0.5, 0.2432], ["C", 0.0, 0.8333, 0.2432], ["C", 0.0, 0.3333, 0.2432], ["H", 0.1667, 0.6667, 0.2675], ["H", 0.3333, 0.0, 0.2675], ["H", 0.1667, 0.1667, 0.2675], ["H", 0.3333, 0.5, 0.2675], ["H", 0.5, 0.8333, 0.2675], ["H", 0.5, 0.3333, 0.2675], ["H", 0.6667, 0.6667, 0.2675], ["H", 0.8333, 0.0, 0.2675], ["H", 0.6667, 0.1667, 0.2675], ["H", 0.8333, 0.5, 0.2675], ["H", 0.0, 0.8333, 0.2675], ["H", 0.0, 0.3333, 0.2675], ["Lu", 0.8653, 0.7377, 0.8724], ["Lu", 0.4359, 0.612, 0.8674], ["O", 0.6675, 0.3237, 0.6612], ["O", 0.8473, 0.8143, 0.7072], ["Lu", 0.5375, 0.1661, 0.9297], ["O", 0.517, 0.523, 0.6596], ["O", 0.4613, 0.6807, 0.8171], ["O", 0.6487, 0.392, 0.7192], ["Lu", 0.6913, 0.7026, 0.935], ["Lu", 0.4889, 0.2026, 0.6942], ["Lu", 0.6417, 0.1353, 0.8298], ["O", 0.0291, 0.5322, 0.8977], ["Lu", 0.0929, 0.3214, 0.7435], ["Ga", 0.1496, 0.6408, 0.6813], ["Ga", 0.1463, 0.2767, 0.8792], ["O", 0.008, 0.0087, 0.9629], ["O", 0.4948, 0.9993, 0.6623], ["O", 0.2981, 0.4419, 0.9065], ["Lu", 0.839, 0.4183, 0.6976], ["O", 0.1942, 0.847, 0.7683], ["O", 0.1505, 0.5099, 0.7107], ["O", 0.6489, 0.8383, 0.9627], ["O", 0.8912, 0.81, 0.825], ["O", 0.6318, 0.0465, 0.9043], ["Ga", 0.6809, 0.6845, 0.6811], ["O", 0.6697, 0.3439, 0.9636], ["O", 0.1724, 0.1607, 0.912], ["O", 0.3358, 0.9981, 0.9085], ["O", 0.7687, 0.5812, 0.9082], ["O", 0.5, 0.0043, 0.9633], ["O", 0.3121, 0.7042, 0.8951], ["O", 0.8809, 0.8831, 0.9075], ["Lu", 0.9442, 0.4482, 0.8151], ["O", 0.9356, 0.6108, 0.7861], ["O", 0.2163, 0.0454, 0.821], ["O", 0.7434, 0.3375, 0.9093], ["O", 0.8365, 0.1531, 0.6619], ["O", 0.4957, 0.4962, 0.9595], ["O", 0.9861, 0.496, 0.9611], ["Ga", 0.892, 0.3429, 0.8892], ["O", 0.6843, 0.6733, 0.766], ["Lu", 0.3346, 0.4891, 0.6933], ["Ga", 0.799, 0.8521, 0.7474], ["Ga", 0.5971, 0.8581, 0.8042], ["O", 0.5431, 0.6543, 0.7102], ["O", 0.1396, 0.6605, 0.8344], ["O", 0.8518, 0.269, 0.8515], ["Lu", 0.783, 0.0014, 0.8844], ["O", 0.1459, 0.8024, 0.66], ["O", 0.323, 0.4658, 0.7481], ["Lu", 0.1204, 0.9392, 0.9285], ["Lu", 0.4796, 0.8519, 0.9279], ["O", 0.7663, 0.9648, 0.7803], ["O", 0.7612, 0.2634, 0.7936], ["Ga", 0.3476, 0.3289, 0.934], ["O", 0.8165, 0.5145, 0.8427], ["O", 0.0064, 0.6533, 0.7083], ["O", 0.3376, 0.7865, 0.7296], ["Ga", 0.1566, 0.6964, 0.8751], ["Lu", 0.526, 0.4721, 0.7437], ["Ga", 0.3921, 0.9507, 0.7558], ["Lu", 0.973, 0.0382, 0.8115], ["O", 0.4708, 0.393, 0.7931], ["O", 0.3222, 0.15, 0.6585], ["O", 0.4551, 0.2964, 0.9041], ["O", 0.1085, 0.4722, 0.7811], ["O", 0.5167, 0.9738, 0.7891], ["O", 0.8334, 0.6722, 0.6601], ["Lu", 0.1762, 0.5227, 0.9316], ["O", 0.692, 0.9614, 0.8394], ["O", 0.9826, 0.2454, 0.9056], ["O", 0.1591, 0.83, 0.9624], ["O", 0.5341, 0.0649, 0.7255], ["O", 0.0026, 0.9969, 0.6603], ["O", 0.7343, 0.9701, 0.7203], ["Lu", 0.5173, 0.8695, 0.6977], ["O", 0.9968, 0.4956, 0.6587], ["O", 0.3271, 0.6688, 0.6621], ["O", 0.2525, 0.4078, 0.8473], ["Ga", 0.1528, 0.9846, 0.7471], ["O", 0.1864, 0.3216, 0.6601], ["Lu", 0.1122, 0.6326, 0.7496], ["O", 0.0304, 0.1069, 0.8572], ["Ga", 0.8718, 0.0363, 0.688], ["O", 0.8364, 0.658, 0.9634], ["O", 0.3395, 0.1776, 0.9612], ["O", 0.8531, 0.1659, 0.9622], ["Ga", 0.0073, 0.165, 0.9429], ["O", 0.9865, 0.9344, 0.7664], ["Ga", 0.0058, 0.8144, 0.6874], ["Lu", 0.0865, 0.804, 0.8118], ["O", 0.3561, 0.3017, 0.707], ["O", 0.62, 0.586, 0.8543], ["Ga", 0.8221, 0.4923, 0.9405], ["O", 0.1656, 0.9797, 0.7062], ["O", 0.1523, 0.2279, 0.7869], ["O", 0.5938, 0.7671, 0.8998], ["O", 0.1671, 0.3342, 0.9616], ["Ga", 0.3173, 0.1999, 0.7942], ["Lu", 0.3004, 0.4724, 0.7988], ["Lu", 0.6336, 0.407, 0.8739], ["O", 0.3326, 0.6734, 0.9618], ["Ga", 0.1856, 0.1591, 0.6852], ["O", 0.0394, 0.151, 0.7107], ["Lu", 0.2984, 0.0993, 0.8716], ["Lu", 0.7233, 0.593, 0.8082], ["O", 0.5043, 0.2, 0.8498], ["Lu", 0.7192, 0.1281, 0.7546], ["O", 0.0976, 0.8351, 0.8776], ["O", 0.8842, 0.3061, 0.7318], ["O", 0.6736, 0.8395, 0.6606], ["O", 0.344, 0.1172, 0.7589]]}, "definitions": "The barrier for holes is the channel's valence edge less the insulator's, and that for electrons is the insulator's conduction edge less the channel's. By our own rule, the glass's valence edge passes over one filled level for every 20 anions, which in oxides usually puts it 0.2 to 0.7 eV under the highest, and with nitrogen can put it further. Its conduction edge passes over up to as many empty levels that are spread over fewer than ten atoms.", "run_times": ["r²SCAN and HSE06 on the channel's crystal (8 atoms): 8 s on 16 vCPUs (Intel Xeon).", "melt, quench and vibrations of the glass with PET-MAD, 6 runs (105 atoms): 1,722 to 3,261 s each on 4 vCPUs (AMD EPYC).", "r²SCAN relaxation of the glass in the DFT code, 6 runs (105 atoms): 235 to 914 s each on 16 vCPUs (Intel Xeon).", "levels of the glass in the DFT code, once with HSE06 and twice with dielectric-dependent PBE0, 6 runs (105 atoms): 415 to 1,125 s each on 16 vCPUs (AMD EPYC, Intel Xeon).", "melt and quench of the insulator on the channel with PET-MAD, 10 runs (280 atoms): 706 to 1,774 s each on 16 vCPUs (AMD EPYC, Intel Xeon).", "r²SCAN relaxation of the stack in the DFT code, 10 runs (376 atoms): 276 to 804 s each on 16 vCPUs (Intel Xeon)."]}